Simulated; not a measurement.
{"formula": "Rb3U3NpS8", "space_group": "R-3m", "property": "orbital make-up of the electronic states", "method": {"name": "r²SCAN+rVV10, with Löwdin's projections of the states", "program": "our DFT code", "known_error": "In our tests on 61 crystals, our DFT code and VASP agreed within 0.05 eV on a centre and 1 point on a share nine times in ten, but another choice of orbitals often changes a share by 10 to 60% of itself, and typically moves a centre by 0.1 eV, or by 0.3 for an early metal's d and 0.7 for a metal's p."}, "notes": ["Our DFT code projects the states on free atoms' orbitals, made orthogonal by Löwdin's method, and our own script averages over energy, so counts and shares are approximate.", "A shell's centre is the mean energy of the middle 80% of its filled states, over all its element's atoms, and its marks are the means around their 10% and 90% points. Its count includes its share of the bonds, so a formally empty shell has one too.", "Energies are from the Fermi level, and states are counted down to −12 eV, or −17 for Rb 4p, U 6d, Np 6d and S 3p. A shell may have gaps between its marks, so its centre is a mean and needn't be a level. Weight in a distant band can pull a mark far out, and the centre too.", "In reality the 5f states of U and Np are much changed by spin–orbit coupling and by correlation, which are left out, so their figures are only a rough guide.", "Densities of states are of both spins, and are converged to about 5%, except beside narrow peaks and in dips. Those at the Fermi level are averaged over about 0.1 eV, so beside a steep edge they take in its tail.", "The empty d shell of Rb isn't projected on, though those of Ca, Sr and Ba are. So the other atoms' figures take in part of that weight, and can read up to about a fifth higher than they would beside one of those three.", "The rest of the states lies in shells that aren't named, such as most elements' outer s, or in no orbital, as between the atoms. Most metals' empty p shells aren't projected on, so their neighbours' counts and shares take in part of that weight.", "The d shells of U and Np are wide enough to take in part of the neighbours' states, so their weight in the filled states and at the Fermi level can be too high.", "These states are calculated without spin–orbit coupling, which would split Rb 4p.", "The remaining notes are on the crystal's structure and ground state.", "A partly filled 5f shell has several states in r²SCAN, and a calculation can end in one that is up to 0.1 eV per atom above the lowest, with another gap and another ranking of the magnetic orders.", "The ground state's moments on uranium and neptunium are the spins alone, without the orbital moments that spin–orbit coupling brings. The real moments on uranium and neptunium, and their order, may be quite different, or they may vanish.", "r²SCAN puts the filled 5f levels of uranium and neptunium too high and the empty ones too low, which can close a gap, and then makes its magnetic order unreliable.", "r²SCAN+rVV10 can give a metal moments that are too large, or that the real one lacks, and can choose the wrong order."], "caution": "The crystal's structure or ground state is in some doubt; see the notes after the results.", "structure": {"cell": {"a": 8.209, "c": 23.037}, "sites": [["Rb", "9d", 0.5, 0, 0.5], ["U", "9e", 0.5, 0, 0], ["Np", "3a", 0, 0, 0], ["S", "6c", 0, 0, 0.2683], ["S", "18h", 0.1654, 0.8346, 0.6029]], "relaxed_in": "r²SCAN+rVV10", "starting_structure": "a calculated one from the Alexandria database"}, "values": {"filled_shells": {"Rb 4p": {"electrons_per_atom": 6.0, "centre_eV": -12.36, "lower_mark_eV": -12.9, "upper_mark_eV": -12.2}, "U 6d": {"electrons_per_atom": 2.1, "centre_eV": null, "lower_mark_eV": null, "upper_mark_eV": -2.4}, "U 5f": {"electrons_per_atom": 3.0, "centre_eV": -0.89, "lower_mark_eV": -3.3, "upper_mark_eV": -0.3}, "Np 6d": {"electrons_per_atom": 2.0, "centre_eV": null, "lower_mark_eV": null, "upper_mark_eV": -3.0}, "Np 5f": {"electrons_per_atom": 4.1, "centre_eV": -1.15, "lower_mark_eV": -2.7, "upper_mark_eV": -0.8}, "S 3p": {"electrons_per_atom": 4.7, "centre_eV": -3.73, "lower_mark_eV": -4.8, "upper_mark_eV": -2.9}}, "states_at_the_fermi_level_per_eV_per_atom": 0.24, "mean_states_per_eV_per_atom_in_ranges_from_the_fermi_level": {"−1.5 to 0 eV": 0.53, "−0.3 to 0 eV": 0.28, "0 to 0.3 eV": 0.21, "0 to 1.5 eV": 0.85}, "shares_at_the_fermi_level_percent": {"U 5f": 66, "U 6d": 13, "S 3p": 11, "Np 6d": 3, "Np 5f": 3, "the rest": 4}, "states_at_the_fermi_level_per_eV_per_atom_of_its_element": {"U 6d": 0.15, "U 5f": 0.78, "Np 6d": 0.12, "Np 5f": 0.099, "S 3p": 0.049}}, "ground_state": {"method": "r²SCAN+rVV10", "program": "our DFT code", "energy_above_hull_meV_per_atom": 8, "magnetic_order": "ferromagnetic", "kind_of_order_is_decided_in_this_method": false}, "notes_on_the_results": {"notes": ["Part of U 6d lies far down, among the s bands, which pull its lower mark down to −13.5 eV, and can pull its centre too, which comes out at −5.34 eV, so neither is given as a value.", "Part of Np 6d lies far down, among the s bands, which pull its lower mark down to −13.4 eV, and can pull its centre too, which comes out at −5.31 eV, so neither is given as a value.", "Within 1.5 eV of the Fermi level the density of states, per eV and atom and averaged over about 0.1 eV, is highest (1.87) at the upper end of that range. Unaveraged, it is under 0.002, as in a gap or a very light band, from about −2.63 to −1.18 eV.", "The remaining notes are on the crystal's structure and ground state.", "The magnetic order is undecided, since the lowest states are too close to rank with confidence.", "Spin–orbit coupling takes the ground state's density of states at the Fermi level from 0.24 to 0.49 per eV per atom."]}, "run_times": {"this_property": ["Our DFT code, r²SCAN+rVV10 single point with density of states (15 atoms, 6×6×6 k-mesh, 10×10×10 k-mesh for the density of states, spin-polarised): 4.7 min on 16 vCPUs (Intel Xeon)."]}}